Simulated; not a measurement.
{"formula": "Ni3Ir2Ga3", "space_group": "Cmmm", "property": "electric field gradients and quadrupole couplings", "method": {"name": "r²SCAN", "program": "our DFT code", "known_error": "These runs use our DFT code's usual PAW data, as the ground state did."}, "notes": ["The gradients are for atoms at rest. Vzz is the tensor's principal value of largest size. A coupling is the size of eQVzz/h, for the isotope's tabulated quadrupole moment Q (Stone, IAEA, INDC(NDS)-0833, 2021). A site's number counts its element's sites in the structure's order.", "Spin–orbit coupling is left out, which can move the gradients at and beside Ir. In our tests it moved some heavy elements' by next to nothing, and Bi's in Bi₂Se₃ by over half.", "The gradients are those of the magnetic state, whose order, uneven filling of the orbitals or slight distortion can give a site a gradient or an asymmetry that the structure's symmetry forbids. Where it makes a site's atoms differ, the largest is given. An NQR line leaves out the hyperfine field of that order, which would split it."], "caution": "The crystal's structure or ground state is in some doubt; see the notes after the results.", "structure": {"cell": {"a": 6.916, "b": 7.591, "c": 3.861}, "sites": [["Ni", "2a", 0, 0, 0], ["Ni", "4e", 0.25, 0.25, 0], ["Ir", "4h", 0.2751, 0, 0.5], ["Ga", "2b", 0.5, 0, 0], ["Ga", "4j", 0, 0.2202, 0.5]], "relaxed_in": "r²SCAN", "starting_structure": "a calculated one, made by putting other elements into a structure from the Materials Project or the Crystallography Open Database and relaxing it with the learned potential PET-OMat"}, "values": {"sites": {"Ni1": {"Vzz_1e21_V_per_m2": 1.34, "asymmetry": 0.64, "isotope": "61Ni", "quadrupole_coupling_size_MHz": 5.24, "highest_NQR_line_MHz": 2.79}, "Ni2": {"Vzz_1e21_V_per_m2": -1.99, "asymmetry": 0.7, "isotope": "61Ni", "quadrupole_coupling_size_MHz": 7.79, "highest_NQR_line_MHz": 4.2}, "Ir": {"Vzz_1e21_V_per_m2": -13.6, "asymmetry": 0.24, "Vzz_axis": "along c", "isotope": "191Ir", "quadrupole_coupling_size_MHz": 268, "highest_NQR_line_MHz": 135}, "Ga1": {"Vzz_1e21_V_per_m2": 11.2, "asymmetry": 0.01, "isotope": "69Ga", "quadrupole_coupling_size_MHz": 46.1, "highest_NQR_line_MHz": 23.1}, "Ga2": {"Vzz_1e21_V_per_m2": 3.95, "asymmetry": 0.42, "isotope": "69Ga", "quadrupole_coupling_size_MHz": 16.3, "highest_NQR_line_MHz": 8.41}}}, "ground_state": {"method": "r²SCAN", "program": "our DFT code", "energy_above_hull_meV_per_atom": 0, "magnetic_order": "ferromagnetic"}, "notes_on_the_results": {"notes": ["By Löwdin's projections in our DFT code, Ir's d orbitals hold 8.16 electrons, and dxy + dx²−y² − (dxz + dyz)/2 − dz² is −0.04, with z along the axis of Vzz. These counts move charge from anions to cations, so they compare only between sites with like neighbours, and to about 0.03 electron. A positive imbalance makes Vzz more positive, but uneven p orbitals, which aren't counted, often outweigh it.", "The gradient at Ir is less sure than the known error says.", "The gradient at Ni1 and Ni2 is less sure than the known error says. In our repeats of gradients over 0.3 × 10²¹ V/m² that passed our other checks, our DFT code's and VASP's sizes differed by over a quarter at 17 of 48 sites of Ni, against 4% of the sites of most other elements.", "At Ni1, Ni2, Ga1 and Ga2, a coarser mesh of k-points may change the gradient by up to a quarter, or by 0.04 × 10²¹ V/m² where it is small.", "The remaining notes are on the crystal's structure and ground state.", "DFT often gives a metal weak moments that the real one lacks, so this one's may not be real.", "Spin–orbit coupling takes the ground state's largest spin moment from 0.35 to 0.23 μB."]}, "run_times": {"this_property": ["Our DFT code, r²SCAN single point with electric field gradients (8 atoms, 3,840 k-points, spin-polarised): 73 s on 16 vCPUs (Intel Xeon).", "Our DFT code, r²SCAN single point with electric field gradients on a coarser k-mesh as a check (8 atoms, 1,782 k-points, spin-polarised): 42 s on 16 vCPUs (Intel Xeon).", "Our DFT code, r²SCAN single point (8 atoms, 1,000 k-points, spin-polarised): 58 s on 16 vCPUs (AMD EPYC).", "Together these used 46 vCPU-minutes."]}}